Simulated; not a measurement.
{"property": "capture of carriers at a defect's level", "host": "silicon", "formula": "Si", "space_group": "Fd-3m", "defect": "As on a site of Si next to an interstitial N", "symbol": "As_Si–N_i", "level": "(+2/+1)", "series": ["Capture at the levels of As_Si–N_i in silicon", "Capture at the (+2/+1) level of As_Si in silicon, alone and with a neighbouring defect", "Capture at the (+2/+1) level of N_i in silicon, alone and with a neighbouring defect"], "method": "Every value is calculated by DFT, and not measured, in our plane-wave PAW DFT code. Each is under its method's name: the screened hybrid HSE06; DD-r²SCAN, which is r²SCAN with a share of 1/ε∞ = 0.089 of unscreened exact exchange; the middle-range hybrid HISS; or plain r²SCAN, whose gap is too narrow. The cell has 216 sites, on r²SCAN's lattice, with a shifted 2×2×2 k-mesh and smooth cutoffs centred on 480 eV (HSE06 and HISS) and 510 eV (DD-r²SCAN and r²SCAN). Each charge's start came from a search of many sites, shapes and spins in r²SCAN and HSE06, on an earlier build. HSE06 relaxed those starts. To find two states that a downhill path joins, one charge's structure is then given the other charge and relaxed. Each method relaxed both states at those spins, and followed each along the line through the minima, with closed shells kept unpolarised. Lower electronic states were searched for at both minima's structures, and not at the other points. The points take a looser SCF tolerance than the default, which moved a test's energy by under 0.2 meV. Where the carrier leaves its orbital on the defect, the difference of the two curves is extended as a straight line. Levels have Kumagai and Oba's correction (Phys. Rev. B 89, 195205), and count from that method's own band edges. Cross-sections follow Alkauskas, Yan and Van de Walle (Phys. Rev. B 90, 075202), on each method's anharmonic curves. All take HSE06's electron–phonon coupling with the bands within 26 meV of the edge, uncorrected for the cell's charge, and a point charge's Sommerfeld factor at HSE06's harmonic mean mass. That analysis is by our own code. There is no spin–orbit coupling, dispersion term, vibrational entropy or narrowing of the gap by vibrations.", "lab_check": {"result": "This kind missed most of the marks that were set before it was compared with measurements. Only its levels passed. The figures are HSE06's, mostly for Si, Ge and GaN, and no gate oxide or silicon nitride was checked.", "levels": "Passed in HSE06 and DD-r²SCAN, and missed in the other two. 55 of 57 were found, and missed by 0.13 eV on average (10% of the gap), and by up to 0.67. DD-r²SCAN's missed by 0.13, HISS's by 0.18 and r²SCAN's by 0.28. Differences within a host missed by 0.14 eV, which is 90% of their mean size, though those over 0.2 eV had the right sign in 93% of pairs. The only three in oxides (Ga₂O₃ and ZnO) were all about 0.4 eV too shallow (34 to 71% of their depth). HSE06's gaps of GaN and AlN are 8% too narrow, and the other hybrids' 5 to 16% too wide. Oxides' gaps may be further off.", "relaxation_energies": "Missed. 20 were too large by 0.17 eV on average (53% of the measured mean), as an offset and not a factor, and the other hybrids' were larger still. In GaN about 0.07 eV of that comes from how the measured ones are defined. Changes within a host were good to 28%, and those over 0.1 eV had the right sign in 96% of pairs. Ten phonon energies were 37% too low, largely as they leave out the ions beyond the cell.", "light": "Missed. All 16 energies were too low, by 0.45 eV on average (17%; DD-r²SCAN's missed by 12% and HISS's by 11%) and by up to 1.3 in ZnO, though changes over 0.2 eV within a host all had the right sign. Ten widths in GaN were within 11% on average, but their order was unreliable.", "cross_sections": "Missed badly. 30 of 44 got a value. The 16 that release under three times their relaxation energy were off by a median factor of 10, and by up to 10⁵. The other 14 were off by a median factor of about 6,000, and by up to 10¹⁰ or more, nearly all too low, as were all 7 at attractive centres.", "barriers": "Missed. The cross-sections' own had a value for only 11, which missed by 0.02 eV on average, or as much as their size. Of the 16 classical barriers on the curves, 8 were under 0.1 eV, and the rest were 0.12 to 2.3 eV. So a high barrier or a small cross-section here doesn't show that the real capture is slow."}, "known_error": "A random sample, of 69 levels of 25 defects, was repeated in HSE06 in a cell about twice as large, at one k-point. In gaps over 2 eV the levels moved by 0.3% of the gap on average, the relaxation energies by 1.5% of their mean and the barriers by 5% of theirs. In narrower gaps those were 1.3%, 7% and 27%, the last mostly in a few cases. Cross-sections typically moved under twofold, but at worst by over 10⁵ (in Ge). By the later, fuller set of those repeats, about one in nine distances between the minima, and one in seven Huang–Rhys factors, moved by 10% or more. Searching 26 crossings in all coordinates changed their barriers by about 20% of their mean, and lowered 5 by over 0.1 eV. In a small cell, VASP's HSE06 repeated 172 sums of the two relaxation energies to 0.3% of their mean in the wider gaps, and to 0.5% in the narrower. In one more it ended in another electronic state, and was 55% higher. A barrier that rests on an extended curve is rough. Searching 61 defects again, with three times the random moves, found a lower state at 7 of their 183 stable charges (4%).", "definitions": "Q is the mass-weighted distance along the straight line from the higher charge's minimum (x = 0) to the lower's (x = 1). A charge's relaxation energy is its energy at the other's structure above its own minimum. Its phonon energy is from the cell's curvature along Q about that minimum, and its Huang–Rhys factor counts the phonons in its relaxation. A barrier on the curves is the least classical energy at which the two states meet, with the carrier at its band's edge. Tunnelling or a crossing off the line can make a real activation energy far lower, and a repulsive centre's field adds to it. Marcus's is (released − λ)²/4λ, for the mean relaxation energy λ, where the two are within twofold. A capture is inverted if it releases more than the final charge's relaxation energy. Light's energies are vertical ones, between the level and that band's edge. They're given where they lie in the gap and both charges keep the carrier on the defect, and don't show that it glows. A width is at half height, for a Gaussian. It takes one vibration along the line for all those in the cell, and so is narrower than they would give wherever soft and stiff ones both take part. A cross-section is for direct capture by many phonons alone, into one final structure, and is the coefficient over √(3kT/m), with the density-of-states mass. It leaves out capture through excited or hydrogen-like states, other vibrations, Auger capture and light, so a real one can be far larger. The carrier is taken to be in its band, though many oxides trap holes by themselves. A host's atom between the sites, with an empty site beside it, has sometimes just swung aside by about 1 Å, with its bonds whole. A small v is a vacancy.", "notes_with_values_in_HSE06_unless_they_name_another_method": ["Some of these results are doubtful; see the notes after them."], "band_gap_eV": {"HSE06": 1.14, "DD-r²SCAN": 1.15, "HISS": 1.42, "r²SCAN": 0.77}, "level_above_valence_band_eV": {"HSE06": 0.23, "DD-r²SCAN": 0.15, "HISS": 0.38, "r²SCAN": -0.03}, "distance_between_the_minima_u½Å": {"HSE06": 1.52, "DD-r²SCAN": 1.41, "HISS": 1.43, "r²SCAN": 1.38}, "longest_move_of_an_atom_Å": {"HSE06": 0.25, "DD-r²SCAN": 0.23, "HISS": 0.23, "r²SCAN": 0.22}, "states": [{"charge": 2, "net_spin_μB": 0, "structure_in_HSE06": "One N lies between the sites, with 3 Si at 1.70 to 1.80 Å. One As lies on a 4-fold site of Si, with 4 Si at 2.39 to 2.42 Å. Those two atoms are 3.25 Å apart.", "relaxation_energy_eV": {"HSE06": 0.15, "DD-r²SCAN": 0.14, "HISS": 0.17, "r²SCAN": 0.12}, "phonon_energy_meV": {"HSE06": 23, "DD-r²SCAN": 24, "HISS": 26, "r²SCAN": 23}, "Huang_Rhys_factor": {"HSE06": 6.4, "DD-r²SCAN": 5.8, "HISS": 6.3, "r²SCAN": 5.3}}, {"charge": 1, "net_spin_μB": 1, "structure_in_HSE06": "One N lies between the sites, with 3 Si at 1.74 to 1.79 Å. One As lies on a 4-fold site of Si, with 4 Si at 2.40 to 2.42 Å. Those two atoms are 3.24 Å apart.", "relaxation_energy_eV": {"HSE06": 0.1, "DD-r²SCAN": 0.1, "HISS": 0.1, "r²SCAN": 0.09}, "phonon_energy_meV": {"HSE06": 24, "DD-r²SCAN": 25, "HISS": 25, "r²SCAN": 25}, "Huang_Rhys_factor": {"HSE06": 4.2, "DD-r²SCAN": 4.0, "HISS": 4.1, "r²SCAN": 3.8}}], "electron_capture": {"reaction": "As_Si–N_i(+2) + e⁻ → As_Si–N_i(+1)", "centre": "attractive", "energy_released_eV": {"HSE06": 0.91, "DD-r²SCAN": 1.0, "HISS": 1.04, "r²SCAN": 0.8}, "barrier_on_the_curves_eV": {"HSE06": "not found, as the level stops moving", "DD-r²SCAN": "not found, as the level stops moving", "HISS": "not found, as the level stops moving", "r²SCAN": "not found, as the level stops moving"}, "Marcus's_barrier_eV": {"HSE06": 1.25, "DD-r²SCAN": 1.58, "HISS": 1.52, "r²SCAN": 1.13}, "emitted_light_eV": {"HSE06": 0.82, "DD-r²SCAN": 0.9, "HISS": 0.94, "r²SCAN": 0.71}, "its_width_at_0_K_eV": {"HSE06": 0.07, "DD-r²SCAN": 0.07, "HISS": 0.07, "r²SCAN": 0.07}, "absorbed_light_that_frees_the_carrier_eV": {"HSE06": 1.07, "DD-r²SCAN": 1.14, "HISS": 1.21}, "no_cross_section": "The curves give none."}, "hole_capture": {"reaction": "As_Si–N_i(+1) + h⁺ → As_Si–N_i(+2)", "centre": "repulsive", "energy_released_eV": {"HSE06": 0.23, "DD-r²SCAN": 0.15, "HISS": 0.38, "r²SCAN": -0.03}, "barrier_on_the_curves_eV": {"HSE06": 0.01, "DD-r²SCAN": 0.0, "HISS": 0.08, "r²SCAN": 0.04}, "Marcus's_barrier_eV": {"HSE06": 0.02, "DD-r²SCAN": 0.0, "HISS": 0.11, "r²SCAN": 0.04}, "emitted_light_eV": {"HSE06": 0.08, "HISS": 0.21}, "its_width_at_0_K_eV": {"HISS": 0.16}, "absorbed_light_that_frees_the_carrier_eV": {"HSE06": 0.33, "DD-r²SCAN": 0.25, "HISS": 0.48, "r²SCAN": 0.06}, "direct_multiphonon_cross_section_at_300_K_cm²": {"HSE06": 9.1e-17, "DD-r²SCAN": 8.7e-17, "HISS": 1.6e-17, "r²SCAN": 2.8e-18}, "its_range_among_the_hybrids_in_decades": 0.8, "in_HSE06": {"coupling_eV_per_u½Å": 0.009, "coupling_taken_at": "As_Si–N_i(+2)", "Sommerfeld_factor_at_300_K": 0.042, "coefficient_at_300_K_cm³_per_s": 1.4e-09, "cross_section_cm²": {"150 K": 3.7e-17, "450 K": 1.2e-16}, "its_activation_energy_near_300_K_eV": 0.02}}, "agreement_between_methods": {"the_level_lies": {"in the gap's lower half": "HSE06, DD-r²SCAN and HISS", "outside the gap": "r²SCAN"}, "the_electron's_capture_is": {"inverted": "HSE06, DD-r²SCAN, HISS and r²SCAN"}, "the_hole's_capture_is": {"inverted": "HSE06, DD-r²SCAN and HISS", "not inverted": "r²SCAN"}, "range_of_λ_among_the_hybrids_as_percent_of_its_mean": 11}, "atoms_in_HSE06": {"orbital_that_takes_the_carrier": "By Löwdin's projections at x = 0.5 and one k-point, which can make like atoms differ, it has 48% on Si1 (mostly p) and 6% on Si12 (mostly p), and 9% on the half of the atoms that is furthest from the defect.", "bonds_and_near_distances_that_change_most_Å_from_+2_to_+1": ["Si1–Si3 2.763 → 2.632", "Si9–Si3 2.504 → 2.462", "Si1–N1 1.700 → 1.735", "Si8–Si11 2.352 → 2.328", "Si10–Si7 2.348 → 2.326", "N1–Si2 1.759 → 1.739"], "columns": "atom | place at x = 0, in Å from the defect's middle | move to x = 1, in Å | moments at x = 0 and 1, in μB", "nearest_atoms": ["As1 | -1.36 -0.03 -0.88 | 0.01 0.01 0.01 | 0.00 0.01", "N1 | 1.36 0.03 0.88 | 0.01 -0.02 -0.01 | 0.00 0.04", "Si1 | 1.45 -0.05 2.58 | 0.18 -0.17 0.00 | 0.00 0.35", "Si2 | 0.23 1.26 0.35 | 0.02 -0.02 0.03 | 0.00 0.02", "Si3 | 2.59 -1.16 0.32 | 0.00 -0.01 0.00 | 0.00 0.05", "Si4 | -2.74 1.41 -2.23 | 0.01 0.00 0.01 | 0.00 0.00", "Si5 | 0.04 -1.41 -2.27 | -0.01 0.00 0.00 | 0.00 0.01", "Si6 | -2.72 -1.39 0.59 | 0.01 0.00 0.00 | 0.00 0.00", "Si7 | -0.06 -1.48 3.51 | 0.01 0.04 0.00 | 0.00 0.04", "Si8 | 2.90 1.47 3.50 | -0.04 0.00 0.00 | 0.00 0.04", "Si9 | 3.94 -2.52 1.93 | -0.02 0.01 -0.04 | 0.00 0.07", "Si10 | -1.37 0.02 4.76 | -0.01 -0.01 -0.01 | 0.00 0.03", "Si11 | 1.40 2.77 4.75 | 0.01 0.01 0.00 | 0.00 0.03", "Si12 | 5.38 -3.96 0.58 | 0.01 -0.01 0.01 | 0.00 0.05"]}, "curves_in_HSE06": {"columns": "x | Q in u½Å | the cell's energy in eV above its own minimum, of As_Si–N_i(+2) | of As_Si–N_i(+1). Brackets mark a point that the curve leaves out, as one charge's electrons are changing their state there or before it, and a dash one that wasn't obtained.", "points": ["-3.89 | -5.91 | 2.577 | –", "-2.89 | -4.39 | 1.407 | –", "-1.94 | -2.95 | 0.615 | (0.496)", "-0.96 | -1.46 | 0.145 | 0.224", "0.00 | 0.00 | 0.000 | 0.099", "0.25 | 0.38 | 0.009 | 0.064", "0.50 | 0.76 | 0.038 | 0.032", "0.75 | 1.14 | 0.085 | 0.009", "1.00 | 1.52 | 0.151 | 0.000", "2.02 | 3.07 | 0.622 | 0.193", "2.76 | 4.19 | 1.183 | 0.620", "3.58 | 5.44 | (2.039) | 1.400", "4.47 | 6.80 | (3.240) | 2.589"]}, "host_crystal": {"primitive_cell_Å": ["0.0000 2.7221 -2.7221", "-2.7221 -2.7221 0.0000", "0.0000 2.7221 2.7221"], "supercell_matrix": [[-3, -6, -3], [-3, 0, 3], [-3, 0, -3]], "nearest_image_Å": 16.3, "means_over_directions_in_HSE06": {"optical_permittivity": 11.22, "static_permittivity": 11.2}, "masses_of_one_band_and_valley_in_HSE06": {"electron": {"density_of_states": 0.32, "harmonic_mean": 0.26}, "hole": {"density_of_states": 0.57, "harmonic_mean": 0.22}}}, "notes_on_the_results": {"notes_with_values_in_HSE06_unless_they_name_another_method": ["As_Si–N_i(+1) is never the lowest charge (a negative U), by at least 0.07 eV: +2 and 0 are equal at 0.16 eV from the valence band's edge.", "In the search for starts this pair at +2 lay above its separated parts at every Fermi level, so there it isn't bound, and would last only while they can't move.", "In HSE06, DD-r²SCAN, HISS and r²SCAN the level stops moving along the line before it reaches the conduction band. An excited state, which an extended curve may follow, or other motions could still take it there, so this doesn't show that electrons are captured slowly.", "In r²SCAN the level lies outside the gap, so one of the two charges would give up its carrier to a band."]}, "run_times": ["HSE06 relaxation and search for lower electronic states in our DFT code, 3 runs (217 atoms): 45 to 58 s each on one H100.", "HSE06 in our DFT code: both charges' relaxations, the points of both curves, and the searches for lower electronic states (217 atoms): 492 s on one H100.", "HSE06 relaxation of the perfect supercell, and band edges in the primitive cell, in our DFT code (216 atoms): 28 s on one H200.", "HSE06 electron–phonon couplings with the band edges in our DFT code (217 atoms): 582 s on one H100.", "DD-r²SCAN in our DFT code: both charges' relaxations, the points of both curves, and the searches for lower electronic states (217 atoms): 707 s on one H100.", "DD-r²SCAN relaxation of the perfect supercell, and band edges in the primitive cell, in our DFT code (216 atoms): 21 s on one H200.", "HISS in our DFT code: both charges' relaxations, the points of both curves, and the searches for lower electronic states (217 atoms): 557 s on one H100.", "HISS relaxation of the perfect supercell, and band edges in the primitive cell, in our DFT code (216 atoms): 29 s on one H200.", "r²SCAN in our DFT code: both charges' relaxations, the points of both curves, and the searches for lower electronic states (217 atoms): 4,672 s on 32 vCPUs (AMD EPYC 9755).", "r²SCAN relaxation of the perfect supercell, and band edges in the primitive cell, in our DFT code (216 atoms): 48 s on 32 vCPUs (AMD EPYC)."]}